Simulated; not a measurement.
{"material": "amorphous SiO₂/largely crystalline HfO₂ with an oxide layer of 50% Nb and 50% Y", "family": "dipole layers between amorphous silica and largely crystalline hafnia", "design": {"dopant": "Nb", "codopant": "Y", "share": 50}, "added_cations_1e14_per_cm2": {"Nb": 3.63, "Y": 3.63}, "method": "Learned potentials made this structure. NEP89 quenched the two films, and PET-MAD relaxed them, and then, with every mass set to 25 u, melted the middle of the stack at 5000 K, held it at 3200 K for 4.5 ps, cooled it to 1400 K in 9 ps and then to 100 K, and relaxed it. r²SCAN at 500 eV (PAW, Γ point, dipole correction) then relaxed it for up to 12 steps, towards 0.12 eV/Å. Atoms tagged 0 stayed where the potentials put them, and those tagged 2 moved as one body. The undoped stacks' and crystalline oxides' values were calculated beforehand in the DFT code, with the same PAW files. A threshold shift is the vacuum step of a blank, which is the same stack with a layer of HfO₂, less this stack's.", "check_against_measurements": "This method missed its check: for six elements, differences between mean shifts were 0.32 V off, where 0.25 was allowed and predicting no change gives 0.44. That supports a large change's direction, and not its size. The other quantities are unchecked. No measured shift was compared for Nb. Measured with Y alone, in other stacks: −0.14 V for 0.1 nm of its oxide, and −0.22 V for 0.7 nm (Zheng et al., IEEE Transactions on Electron Devices, 2022).", "limits": "There is no silicon channel, gate metal or fixed charge, and the layer was put at the interface by hand. The potentials have no explicit long-range electrostatics. PET-MAD's energies favour large dipoles more than r²SCAN's do, so it probably exaggerates differences between layers. The slab's free faces can set its gap. The melt's height is fixed by an assumed volume for each oxide, which the added thickness mostly repeats.", "note": "This is one small glass. Its step scatters from glass to glass by 0.6 to 1.2 V, depending on the layer, so only the mean of many is a prediction. A state's shares are as the DFT code divides it among the atoms, and another division would give other shares.", "zero_of_the_shifts": "The blank only adds HfO₂ to HfO₂, which should shift nothing, yet its vacuum step lies 0.26 ± 0.05 V from that of the stack with no layer, for an unknown cause. So the zero of these shifts is unsure by about that much, and those from the blank were mostly more negative than the measured ones. This layer's mean shift is negative from the blank and positive from the stack with no layer, so the calculation doesn't show which way it moves a threshold.", "threshold_shift_of_all_cells_V": {"mean": -0.158, "standard_error": 0.061, "cells": 126, "mean_from_the_stack_with_no_layer": 0.104}, "r2SCAN": {"vacuum_step_hafnia_less_silica_eV": -1.041, "slab_gap_eV": 3.196, "highest_filled_state_shares": {"O": 0.96, "Si": 0.0, "Hf": 0.04, "Nb": 0.0, "Y": 0.0}, "lowest_empty_state_shares": {"O": 0.3, "Si": 0.0, "Hf": 0.03, "Nb": 0.66, "Y": 0.01}, "threshold_shift_V": -0.886, "largest_force_left_eV_per_angstrom": 0.106, "dopants": {"Nb": {"effective_coordination_number": 4.3, "oxygen_bond_angstrom": 1.902, "share_of_its_oxygens_on_Si": 0.06, "share_of_its_oxygens_on_Hf": 0.62}, "Y": {"effective_coordination_number": 6.42, "oxygen_bond_angstrom": 2.319, "share_of_its_oxygens_on_Si": 0.25, "share_of_its_oxygens_on_Hf": 0.75}}, "Si_O_Si_bridges": 43, "oxygens_on_one_Si": 10, "O_O_bonds": 0}, "structure_from_the_learned_potentials": {"cell_angstrom": [10.5, 10.5, 29.0], "elements": "O O O O Si O O Si Si Si O O Si O O O O Si Si O O O O O Si Si O Si O O O O O Si Si Si O Si Si Si Si O O O O O O Si O O O O O O O O O O Si Si Si O O Si O O Si O O O Si O O O O O Hf O O Hf O O O O Hf O O O O O O O Hf O Hf O Hf O O Hf O O Hf Hf Hf Hf O Hf Hf O O Hf O O Hf O O O O O O Hf Hf O Hf O O O O O Hf Hf Hf O O Hf O Hf O O Hf O O O O O Nb O O Nb O O Y O Y Y O O Nb O Y Nb O O O O O O", "tags": "101101000001100010010001011001010111111110001101100101011110111010010001211112222122122111112211122211121112211212122121211121121212222212211222111111111111111111111111", "positions_angstrom": [[2.74, 6.892, 9.8], [8.428, 9.501, 7.159], [1.249, 2.364, 9.359], [1.194, 4.143, 16.058], [6.46, 1.243, 5.682], [7.696, 6.909, 11.58], [7.334, 5.438, 5.4], [0.918, 10.482, 6.197], [5.293, 10.36, 7.927], [8.407, 6.592, 5.858], [3.147, 2.494, 5.766], [9.659, 4.835, 12.445], [6.848, 7.905, 10.66], [2.041, 4.934, 5.736], [6.105, 4.55, 7.649], [6.341, 0.931, 7.275], [5.25, 0.123, 9.519], [0.314, 2.493, 8.009], [7.405, 8.448, 7.854], [1.862, 9.774, 9.89], [0.814, 1.424, 6.919], [8.409, 8.034, 5.027], [5.873, 8.886, 7.466], [5.531, 7.332, 9.832], [0.693, 5.272, 6.603], [4.773, 8.748, 12.341], [5.224, 1.778, 11.704], [3.574, 0.929, 5.811], [9.287, 2.164, 8.402], [5.346, 2.714, 9.304], [3.861, 0.274, 7.286], [3.752, 9.839, 11.766], [2.281, 0.068, 5.299], [0.55, 9.391, 9.0], [1.187, 7.414, 13.225], [0.573, 4.93, 11.686], [4.557, 5.029, 10.006], [1.184, 6.572, 9.366], [9.019, 1.258, 9.743], [7.106, 5.943, 15.645], [2.169, 9.944, 11.472], [7.872, 6.982, 7.35], [10.147, 10.115, 5.248], [5.003, 0.852, 5.013], [6.223, 9.017, 11.69], [0.243, 7.883, 9.506], [0.218, 3.897, 7.268], [5.845, 1.481, 10.213], [1.734, 0.988, 11.747], [9.927, 5.966, 5.832], [1.153, 6.205, 7.831], [4.249, 7.167, 11.957], [7.592, 0.254, 5.022], [1.532, 8.83, 12.466], [3.555, 4.084, 7.776], [7.463, 1.276, 10.172], [1.492, 6.127, 12.261], [6.67, 5.78, 14.027], [0.926, 2.162, 10.961], [6.264, 4.364, 6.018], [4.213, 6.567, 10.381], [9.809, 10.352, 9.432], [0.474, 5.325, 10.114], [4.898, 4.13, 8.69], [9.824, 1.891, 11.018], [6.743, 2.852, 5.568], [3.355, 4.049, 6.151], [1.328, 3.496, 11.782], [0.94, 9.397, 7.401], [4.732, 4.597, 5.462], [8.635, 9.6, 5.55], [7.67, 8.57, 9.446], [4.534, 9.557, 22.172], [3.165, 5.955, 18.289], [6.602, 4.631, 16.492], [8.064, 4.293, 20.284], [1.777, 5.882, 19.838], [7.303, 0.811, 23.932], [2.005, 9.555, 21.966], [0.763, 2.557, 23.554], [7.302, 7.813, 23.943], [0.704, 7.829, 19.773], [7.302, 4.306, 23.938], [4.859, 4.311, 23.98], [4.465, 7.702, 18.716], [4.859, 7.805, 23.983], [4.538, 2.559, 22.167], [5.726, 9.376, 18.144], [8.488, 7.864, 20.338], [5.597, 3.34, 19.356], [3.046, 4.269, 20.343], [3.898, 0.146, 16.316], [6.008, 2.558, 23.561], [9.781, 9.557, 22.175], [2.088, 6.291, 16.478], [8.615, 6.289, 18.268], [7.324, 6.23, 19.831], [4.861, 0.81, 23.983], [7.254, 6.066, 21.983], [6.006, 9.557, 23.564], [0.599, 0.875, 20.203], [3.211, 7.744, 20.315], [9.742, 0.835, 18.705], [0.757, 6.058, 23.557], [1.762, 2.673, 19.823], [1.763, 9.662, 19.946], [8.498, 0.802, 20.345], [3.42, 7.808, 22.452], [6.002, 6.058, 23.564], [0.665, 5.981, 17.939], [0.532, 4.287, 19.86], [8.667, 7.809, 22.465], [1.361, 0.925, 15.942], [7.252, 9.559, 21.979], [9.99, 7.839, 18.189], [4.537, 6.06, 22.164], [10.115, 4.311, 23.985], [5.677, 5.95, 18.623], [2.056, 7.811, 23.93], [3.124, 9.513, 18.497], [9.783, 6.061, 22.171], [4.823, 4.405, 17.629], [7.152, 9.508, 19.773], [3.133, 0.922, 20.245], [3.423, 4.309, 22.449], [2.201, 7.035, 14.456], [0.459, 2.369, 18.091], [2.009, 2.56, 21.966], [8.645, 9.531, 18.313], [2.056, 4.305, 23.923], [2.191, 9.582, 16.688], [3.424, 0.808, 22.449], [8.67, 4.31, 22.464], [10.116, 0.809, 23.983], [9.785, 2.561, 22.171], [0.761, 9.555, 23.556], [5.984, 7.864, 20.109], [8.673, 0.809, 22.461], [2.056, 0.806, 23.92], [3.519, 7.888, 16.614], [8.593, 6.241, 13.263], [2.006, 6.064, 21.97], [10.114, 7.806, 23.987], [7.258, 2.564, 21.977], [0.808, 8.002, 16.544], [3.297, 2.435, 14.562], [7.122, 2.527, 19.914], [7.145, 0.57, 15.834], [10.113, 7.482, 13.529], [7.106, 2.398, 15.954], [5.482, 2.488, 17.018], [6.248, 2.756, 14.225], [4.488, 6.387, 14.262], [6.102, 0.82, 19.904], [9.752, 4.248, 17.619], [4.504, 0.921, 18.424], [0.663, 9.915, 18.136], [8.696, 6.065, 15.412], [4.672, 2.788, 13.28], [3.801, 5.077, 15.954], [5.661, 9.393, 15.905], [2.167, 2.552, 16.149], [3.052, 2.784, 17.89], [6.189, 7.226, 16.023], [4.377, 4.487, 12.932], [8.173, 2.331, 18.305], [4.852, 8.645, 13.932], [8.798, 3.073, 15.924]]}, "structure_after_r2SCAN": {"cell_angstrom": [10.5, 10.5, 29.0], "elements": "O O O O Si O O Si Si Si O O Si O O O O Si Si O O O O O Si Si O Si O O O O O Si Si Si O Si Si Si Si O O O O O O Si O O O O O O O O O O Si Si Si O O Si O O Si O O O Si O O O O O Hf O O Hf O O O O Hf O O O O O O O Hf O Hf O Hf O O Hf O O Hf Hf Hf Hf O Hf Hf O O Hf O O Hf O O O O O O Hf Hf O Hf O O O O O Hf Hf Hf O O Hf O Hf O O Hf O O O O O Nb O O Nb O O Y O Y Y O O Nb O Y Nb O O O O O O", "tags": "101101000001100010010001011001010111111110001101100101011110111010010001211112222122122111112211122211121112211212122121211121121212222212211222111111111111111111111111", "positions_angstrom": [[2.728, 6.896, 9.78], [8.428, 9.501, 7.159], [1.255, 2.379, 9.348], [1.045, 4.385, 15.901], [6.46, 1.243, 5.682], [7.689, 6.893, 11.549], [7.334, 5.438, 5.4], [0.918, 10.482, 6.197], [5.293, 10.36, 7.927], [8.407, 6.592, 5.858], [3.147, 2.494, 5.766], [9.653, 4.822, 12.436], [6.846, 7.898, 10.636], [2.041, 4.934, 5.736], [6.105, 4.55, 7.649], [6.341, 0.931, 7.275], [5.257, 0.132, 9.516], [0.314, 2.493, 8.009], [7.405, 8.448, 7.854], [1.859, 9.822, 9.839], [0.814, 1.424, 6.919], [8.409, 8.034, 5.027], [5.873, 8.886, 7.466], [5.534, 7.329, 9.799], [0.693, 5.272, 6.603], [4.758, 8.779, 12.274], [5.203, 1.812, 11.701], [3.574, 0.929, 5.811], [9.287, 2.164, 8.402], [5.342, 2.714, 9.293], [3.861, 0.274, 7.286], [3.741, 9.86, 11.69], [2.281, 0.068, 5.299], [0.535, 9.406, 8.992], [1.143, 7.464, 13.133], [0.555, 4.946, 11.658], [4.553, 5.038, 9.993], [1.169, 6.58, 9.36], [9.009, 1.269, 9.747], [7.067, 6.051, 15.618], [2.161, 9.986, 11.414], [7.872, 6.982, 7.35], [10.147, 10.115, 5.248], [5.003, 0.852, 5.013], [6.223, 9.022, 11.65], [0.243, 7.9, 9.509], [0.218, 3.897, 7.268], [5.832, 1.494, 10.224], [1.744, 1.023, 11.726], [9.927, 5.966, 5.832], [1.153, 6.205, 7.831], [4.236, 7.203, 11.906], [7.592, 0.254, 5.022], [1.481, 8.874, 12.376], [3.555, 4.084, 7.776], [7.456, 1.292, 10.182], [1.468, 6.16, 12.205], [6.649, 5.85, 14.004], [0.926, 2.188, 10.946], [6.264, 4.364, 6.018], [4.207, 6.577, 10.349], [9.794, 10.358, 9.439], [0.43, 5.337, 10.091], [4.898, 4.13, 8.69], [9.828, 1.914, 11.009], [6.743, 2.852, 5.568], [3.355, 4.049, 6.151], [1.342, 3.53, 11.75], [0.94, 9.397, 7.401], [4.732, 4.597, 5.462], [8.635, 9.6, 5.55], [7.679, 8.571, 9.439], [4.351, 9.758, 22.004], [2.999, 6.148, 18.17], [6.551, 4.752, 16.474], [7.902, 4.47, 20.104], [1.588, 6.074, 19.683], [7.12, 1.012, 23.764], [1.822, 9.757, 21.798], [0.58, 2.759, 23.386], [7.12, 8.015, 23.776], [0.536, 8.037, 19.605], [7.12, 4.508, 23.77], [4.676, 4.513, 23.813], [4.308, 7.869, 18.586], [4.676, 8.007, 23.815], [4.355, 2.761, 21.999], [5.58, 9.555, 18.022], [8.321, 8.064, 20.185], [5.415, 3.496, 19.267], [2.864, 4.465, 20.176], [3.803, 0.281, 16.145], [5.825, 2.759, 23.393], [9.598, 9.758, 22.007], [1.978, 6.451, 16.354], [8.46, 6.516, 18.11], [7.172, 6.423, 19.668], [4.678, 1.011, 23.815], [7.071, 6.268, 21.815], [5.823, 9.758, 23.396], [0.416, 1.084, 20.009], [3.036, 7.949, 20.16], [9.59, 1.034, 18.498], [0.575, 6.259, 23.389], [1.595, 2.873, 19.649], [1.597, 9.874, 19.774], [8.342, 1.036, 20.158], [3.237, 8.009, 22.284], [5.819, 6.26, 23.396], [0.505, 6.197, 17.783], [0.357, 4.473, 19.671], [8.484, 8.011, 22.297], [1.229, 1.09, 15.788], [7.07, 9.76, 21.811], [9.865, 8.048, 18.007], [4.354, 6.261, 21.996], [9.932, 4.513, 23.817], [5.513, 6.107, 18.507], [1.873, 8.012, 23.762], [2.972, 9.696, 18.338], [9.6, 6.263, 22.003], [4.705, 4.532, 17.524], [6.996, 9.694, 19.614], [2.952, 1.111, 20.075], [3.24, 4.51, 22.281], [2.162, 7.138, 14.358], [0.315, 2.574, 17.861], [1.826, 2.762, 21.798], [8.504, 9.727, 18.162], [1.873, 4.506, 23.755], [2.089, 9.758, 16.52], [3.242, 1.009, 22.281], [8.488, 4.511, 22.296], [9.933, 1.011, 23.816], [9.602, 2.763, 22.003], [0.578, 9.757, 23.388], [5.828, 8.046, 19.962], [8.49, 1.01, 22.293], [1.873, 1.007, 23.752], [3.454, 8.047, 16.487], [8.577, 6.23, 13.228], [1.824, 6.266, 21.802], [9.931, 8.007, 23.82], [7.075, 2.765, 21.809], [0.725, 8.182, 16.368], [3.14, 2.641, 14.512], [6.971, 2.704, 19.758], [7.08, 0.669, 15.778], [10.068, 7.502, 13.444], [7.041, 2.486, 15.94], [5.353, 2.632, 16.926], [6.086, 2.845, 14.234], [4.459, 6.448, 14.199], [5.941, 1.0, 19.766], [9.59, 4.495, 17.367], [4.356, 1.083, 18.27], [0.514, 10.106, 17.953], [8.676, 6.091, 15.399], [4.564, 2.868, 13.238], [3.712, 5.217, 15.869], [5.567, 9.507, 15.808], [1.961, 2.746, 16.049], [2.898, 2.958, 17.755], [6.182, 7.357, 15.96], [4.356, 4.574, 12.852], [7.968, 2.494, 18.077], [4.808, 8.699, 13.861], [8.707, 3.194, 15.729]]}, "run_times": ["melt and quench of 2 cells with the learned potential PET-MAD, 64 runs (168 atoms): 2,430 to 6,181 s each on 4 vCPUs (AMD EPYC, Intel Xeon).", "r²SCAN relaxation, 128 runs (168 atoms): 105 to 1,023 s each on 16 vCPUs (AMD EPYC, Intel Xeon).", "HSE06 single point, 4 runs (168 atoms): 433 to 1,474 s each on 16 vCPUs (AMD EPYC, Intel Xeon)."]}